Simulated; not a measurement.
{"property": "hyperfine couplings of a paramagnetic defect, as ESR and ENDOR would see them", "host": "Hf₀.₅Zr₀.₅O₂ in hafnia's polar orthorhombic form, with Hf and Zr in alternate (001) planes", "formula": "HfZrO4", "defect": "Al on a site of Zr next to Ta on a site of Hf", "symbol": "Al_Zr–Ta_Hf", "charge": 1, "spin_S": "1/2", "method": "Every coupling is calculated by DFT, and not measured, in the plane-wave PAW program VASP 6.6.1 (a patched build), with the tensors as in Szász, Hornos, Marsman and Gali (Phys. Rev. B 88, 075202). Each is under its method's name: the screened hybrid HSE06; DD-PBE0, an unscreened hybrid with a share of 1/ε∞ = 0.205 of exact exchange (with ε∞ from r²SCAN in our DFT code); the meta-GGA r²SCAN; or the GGA PBEsol. With less exact exchange a trapped carrier tends to spread further. The cell has 144 sites, on r²SCAN's lattice from our DFT code, with the Γ point alone, a cutoff of 400 eV and the PAW files Al_GW, Hf_sv, O, Ta_sv_GW and Zr_sv_GW. The starting structure and the spin came from an earlier search over sites, shapes and spins, in r²SCAN and HSE06 in our DFT code. HSE06 relaxed it at that spin, aiming at forces under 0.05 eV/Å. Each method was then made self-consistent at that one structure and spin, from HSE06's orbitals. The contact term includes VASP's perturbative term for the core's polarisation at O, which VASP finds with a GGA's potential in every method. It leaves out the frozen core's polarisation at Al, Hf, Ta and Zr. No quadrupole coupling is given for Ta and Hf, as the field gradient there depends too much on the PAW file or on spin–orbit coupling. The calculation is scalar-relativistic, with no spin–orbit coupling, and so has no g shift and no orbital term. It has no vibrations either. Nuclear spins, moments and abundances are from EasySpin's table, after Stone (IAEA INDC(NDS)-0658 and 0650).", "lab_check": "For transition-metal guests' own nuclei, the method missed its check against 28 measured couplings: HSE06's median error in a coupling's size was 39%, with 8 within 30%. DD-PBE0's was 39%, r²SCAN's 51% and PBEsol's 48%. Even the 16 d³ and d⁵ ions of V to Fe, which have little orbital moment, were all too small in size in HSE06, by 30 to 57%. The 5 d⁷ and d⁸ ions of Co, Ni and Cu, whose orbital term is left out, were all too large, by 15 to 216%. For nuclei other than transition-metal guests' own, the method passed its check against 73 measured couplings of 45 centres: HSE06's median error in a coupling's size was 7%, with 65 within 30%. DD-PBE0's was 7%, r²SCAN's 10% and PBEsol's 19%. HSE06's median error in 16 measured quadrupole couplings' sizes was 8%, and 58 of 71 centres had the point group of their source's model. Signs weren't checked, and many of the measured values were read from abstracts or from others' tables. Another 8 measured centres have no finished calculation.", "known_error": "In tests in HSE06 on a few centres, the largest coupling of the atom with the most spin changed by up to 7% in a cell twice as large (5 centres, in SiC, AlN, Si₃N₄ and HfO₂), by up to 3% with a higher cutoff and finer grids (9 centres), and by under 1% when relaxed further (10). In the first two of those tests, weaker couplings changed by up to 11% and 6%. All of those were at the Γ point. For five more centres in smaller cells of InGaZnO₄, In₂O₃ and ZnO, three of them at a mean-value point, the higher cutoff and finer grids changed none by over 4%. In narrower gaps the spin reaches further, and the errors are larger: for Se⁺ in Si, in PBEsol, 512 sites on a mesh changed the nearest Si's coupling by about 20%, and a weaker one by over a factor of two. Each PAW file was tested on a few small radicals or free ions, against all-electron X2C in PySCF in the same functional, with the coupling's operator by our own code. Each isotope below has VASP's error in a for the worst test with s-like spin, and for the worst with pure p or d spin, whose a comes from polarisation alone, where there was such a test. Those errors are percentages of the all-electron HSE06 value, and a positive one lies on the side away from zero. With p or d spin, much of r²SCAN's and PBEsol's difference from HSE06 in a is this error in the core's treatment, so b and the atoms' spins compare the functionals more fairly. The field gradients weren't tested in that way. Quadrupole couplings of B, Zn, Ga, Ge and In may be somewhat off. Searching 61 defects again, with three times the random moves, found a lower state at 7 of their 183 stable charges (4%).", "definitions": "Couplings are for H = S·A·I, with the state's whole spin S, and include the sign of the isotope's magnetic moment. The isotropic part a is the contact term. The axial part b is half of the dipolar principal value of largest size, so an axial tensor has a + 2b along its axis and a − b across it. At g = 2, 28.0 MHz splits a line by 1 mT. Vzz is the electric field gradient's principal value of largest size, and η is |Vxx − Vyy|/|Vzz|. In the methods other than HSE06, b and Vzz are from the principal values whose axes lie nearest to HSE06's. An atom's spin is the net spin, in electrons, of all the space that is nearer to it than to any other atom, so a vacancy's is shared among its neighbours. The parts by angular momentum are those within its PAW sphere, which misses much of a diffuse orbital and can take in some of a neighbour's. Places are in Å from the defect's middle. They and the axes are in the Cartesian frame of the primitive cell below. A small v is a vacancy.", "notes": ["The search met a lower state, at this charge or another, in which the host had rearranged further or another defect had formed. That state wasn't taken as a start.", "The quadrupole coupling of Al may be somewhat too small, through its PAW file.", "No a is given in r²SCAN for Ta. In the other methods it may be well off too, through the PAW file. ", "A small a of Zr is rough, and wasn't used in finding the point group. The couplings were calculated with VASP's fine grid doubled. "], "structure_in_HSE06": {"in_words": "One Ta lies on a 7-fold site of Hf, with 7 O at 1.93 to 2.22 Å. One Al lies 0.36 Å from a 7-fold site of Zr, with 6 O at 1.92 to 1.98 Å. Those two atoms are 4.29 Å apart.", "atoms_as_element_x_y_z_spin": ["Ta 1.62 -0.01 -1.41 0.00", "Al -1.62 0.01 1.41 -0.01", "O -1.93 -1.04 2.98 0.01", "O 0.72 -1.60 -2.04 0.01", "O -2.66 1.27 2.45 0.00", "O 0.47 1.10 -0.30 0.01", "O -0.12 0.93 2.27 0.00", "O -0.64 -1.41 0.47 0.82", "O -2.25 1.22 -0.03 0.00", "O -3.04 -1.05 0.52 0.12", "O 2.59 1.28 -2.61 0.00", "O 2.00 -1.02 0.32 0.05", "O 3.31 -1.02 -2.07 0.00", "O 0.04 0.92 -2.66 0.00", "O 2.95 1.24 -0.15 0.00"]}, "spin_on_all_atoms_by_element": {"HSE06": {"Al": -0.01, "Hf": -0.01, "O": 1.03, "Ta": 0.0, "Zr": -0.01}, "DD-PBE0": {"Al": -0.01, "Hf": -0.01, "O": 1.03, "Ta": 0.0, "Zr": -0.01}, "r²SCAN": {"Al": -0.01, "Hf": -0.01, "O": 1.03, "Ta": 0.0, "Zr": -0.01}, "PBEsol": {"Al": -0.01, "Hf": -0.01, "O": 1.02, "Ta": 0.0, "Zr": -0.01}}, "isotopes": {"²⁷Al": {"I": "5/2", "γ/2π_MHz/T": 11.103, "Q_barn": 0.1466, "natural_abundance_percent": 100.0, "tests_on_radicals": {"with s-like spin": {"all_electron_a_in_HSE06_MHz": 640, "VASP's_error_percent": {"HSE06": -1, "r²SCAN": -5, "PBEsol": 0}}, "with pure p spin": {"all_electron_a_in_HSE06_MHz": -118, "VASP's_error_percent": {"HSE06": 4, "r²SCAN": 11, "PBEsol": -4}}, "VASP's_error_in_b_in_HSE06_percent": 0}}, "¹⁸¹Ta": {"I": "7/2", "γ/2π_MHz/T": 5.163, "Q_barn": 3.17, "natural_abundance_percent": 99.988, "tests_on_radicals": {"with pure d spin": {"all_electron_a_in_HSE06_MHz": -978, "VASP's_error_percent": {"HSE06": 28, "r²SCAN": 41, "PBEsol": 19}}}}, "¹⁷O": {"I": "5/2", "γ/2π_MHz/T": -5.774, "Q_barn": -0.0256, "natural_abundance_percent": 0.038, "tests_on_radicals": {"with s-like spin": {"all_electron_a_in_HSE06_MHz": -275, "VASP's_error_percent": {"HSE06": 3, "r²SCAN": 15, "PBEsol": 6}}, "with pure p spin": {"all_electron_a_in_HSE06_MHz": -58.8, "VASP's_error_percent": {"HSE06": 5, "r²SCAN": 69, "PBEsol": 19}}, "VASP's_error_in_b_in_HSE06_percent": 2}}, "¹⁷⁷Hf": {"I": "7/2", "γ/2π_MHz/T": 1.728, "Q_barn": 3.37, "natural_abundance_percent": 18.6, "tests_on_radicals": {"with pure d spin": "none", "with s-like spin": {"all_electron_a_in_HSE06_MHz": 511, "VASP's_error_percent": {"HSE06": 10, "r²SCAN": 10, "PBEsol": 12}}, "VASP's_error_in_b_in_HSE06_percent": -7}}, "⁹¹Zr": {"I": "5/2", "γ/2π_MHz/T": -3.975, "Q_barn": -0.176, "natural_abundance_percent": 11.22, "tests_on_radicals": {"with pure d spin": {"all_electron_a_in_HSE06_MHz": 241, "VASP's_error_percent": {"HSE06": 16, "r²SCAN": 58}}, "with s-like spin": {"all_electron_a_in_HSE06_MHz": -255, "VASP's_error_percent": {"HSE06": -12, "r²SCAN": -9, "PBEsol": -10}}, "VASP's_error_in_b_in_HSE06_percent": 0}}}, "about_the_shells": "No symmetry was imposed on the runs. The approximate point group has those of the crystal's operations that keep the nearby atoms within 0.07 Å (0.2 Å in a flexible network, if its bonds match), and the main spins and their couplings within 15%, in HSE06 or on a mesh if one was run. Spins and tensors are averaged over it, since the supercell and its k-point often have less symmetry than the defect. Where they split like nuclei by more than that, the group found is too low. A shell is the nuclei of one element that lie about as far from the defect's middle and whose principal values match within about 5% of the largest, by symmetry or by chance. Its values are their mean, and its place, neighbours and axis are those of one of them. Only the defect's own atoms, those with the most spin and the most strongly coupled are given, and none that lies nearly as close to the defect's image in the next cell. The values are for one frozen structure, whose spin can be gathered on fewer atoms than ESR finds. A real centre that hops or tunnels between like distortions shows their average, and one on another of the host's sites may differ.", "approximate_point_group": "C1", "shells": [{"nucleus": "²⁷Al", "count": 1, "role": "the defect's own", "place_Å": "-1.62 0.01 1.41", "from_the_nearest_atom_with_the_most_spin_Å": 1.96, "neighbours": "6 O at 1.92 to 1.98 Å", "spin_on_each_atom": {"HSE06": -0.009, "DD-PBE0": -0.008, "r²SCAN": -0.009, "PBEsol": -0.007}, "spin_in_its_sphere_in_HSE06": {"s": -0.003, "p": -0.004, "d": -0.001}, "isotropic_a_MHz": {"HSE06": -25.1, "DD-PBE0": -24.7, "r²SCAN": -24.3, "PBEsol": -22.3}, "axial_b_MHz": {"HSE06": 0.97, "DD-PBE0": 0.95, "r²SCAN": 0.77, "PBEsol": 0.71}, "principal_values_in_HSE06_MHz": [-26.3, -25.9, -23.2], "axis_of_b_in_HSE06": "-0.50 0.78 0.38", "quadrupole_coupling_eQVzz/h_MHz": {"HSE06": 3.21, "DD-PBE0": 3.19, "r²SCAN": 3.02, "PBEsol": 3.17}, "η_in_HSE06": 0.46}, {"nucleus": "¹⁸¹Ta", "count": 1, "role": "the defect's own", "place_Å": "1.62 -0.01 -1.41", "from_the_nearest_atom_with_the_most_spin_Å": 3.25, "neighbours": "7 O at 1.93 to 2.22 Å", "spin_on_each_atom": {"HSE06": -0.003, "DD-PBE0": -0.003, "r²SCAN": -0.003, "PBEsol": -0.002}, "spin_in_its_sphere_in_HSE06": {"s": -0.001, "d": -0.003}, "isotropic_a_MHz": {"HSE06": -4.7, "DD-PBE0": -4.15, "PBEsol": -5.78}, "axial_b_MHz": {"HSE06": 0.32, "DD-PBE0": 0.37, "r²SCAN": 0.43, "PBEsol": 0.66}, "principal_values_in_HSE06_MHz": [-5.13, -4.9, -4.07], "axis_of_b_in_HSE06": "-0.28 -0.31 0.91"}, {"nucleus": "¹⁷O", "count": 1, "role": "the one with the most spin in HSE06", "place_Å": "-0.64 -1.41 0.47", "neighbours": "1 Al at 1.96 Å, 1 Hf at 2.32 Å and 1 Zr at 2.48 Å", "spin_on_each_atom": {"HSE06": 0.819, "DD-PBE0": 0.794, "r²SCAN": 0.745, "PBEsol": 0.621}, "spin_in_its_sphere_in_HSE06": {"s": 0.012, "p": 0.665}, "isotropic_a_MHz": {"HSE06": -50.4, "DD-PBE0": -45.8, "r²SCAN": -94.0, "PBEsol": -27.5}, "core's_part_of_a_in_HSE06_MHz": 106, "axial_b_MHz": {"HSE06": -123, "DD-PBE0": -120, "r²SCAN": -114, "PBEsol": -92.7}, "principal_values_in_HSE06_MHz": [-297, 72.9, 72.5], "axis_of_b_in_HSE06": "0.87 0.42 -0.24", "quadrupole_coupling_eQVzz/h_MHz": {"HSE06": -13.3, "DD-PBE0": -12.8, "r²SCAN": -11.8, "PBEsol": -9.1}, "η_in_HSE06": 0.31}, {"nucleus": "¹⁷O", "count": 1, "place_Å": "-3.04 -1.05 0.52", "from_the_nearest_atom_with_the_most_spin_Å": 2.43, "neighbours": "1 Al at 1.98 Å, 1 Zr at 2.04 Å and 1 Hf at 2.15 Å", "spin_on_each_atom": {"HSE06": 0.118, "DD-PBE0": 0.133, "r²SCAN": 0.154, "PBEsol": 0.192}, "spin_in_its_sphere_in_HSE06": {"s": 0.004, "p": 0.105}, "isotropic_a_MHz": {"HSE06": -24.3, "DD-PBE0": -23.7, "r²SCAN": -32.0, "PBEsol": -19.0}, "core's_part_of_a_in_HSE06_MHz": 17.1, "axial_b_MHz": {"HSE06": -20.3, "DD-PBE0": -22.4, "r²SCAN": -25.5, "PBEsol": -29.9}, "principal_values_in_HSE06_MHz": [-64.9, -4.26, -3.81], "axis_of_b_in_HSE06": "0.93 -0.34 -0.10", "quadrupole_coupling_eQVzz/h_MHz": {"HSE06": -1.47, "DD-PBE0": -1.57, "r²SCAN": -1.77, "PBEsol": -2.3}, "η_in_HSE06": 0.67}, {"nucleus": "¹⁷O", "count": 1, "place_Å": "2.00 -1.02 0.32", "from_the_nearest_atom_with_the_most_spin_Å": 2.67, "neighbours": "1 Ta at 2.04 Å and 2 Zr at 2.04 to 2.33 Å", "spin_on_each_atom": {"HSE06": 0.048, "DD-PBE0": 0.052, "r²SCAN": 0.062, "PBEsol": 0.081}, "spin_in_its_sphere_in_HSE06": {"s": 0.001, "p": 0.044}, "isotropic_a_MHz": {"HSE06": -9.26, "DD-PBE0": -8.75, "r²SCAN": -12.2, "PBEsol": -6.43}, "core's_part_of_a_in_HSE06_MHz": 7.19, "axial_b_MHz": {"HSE06": -8.66, "DD-PBE0": -9.25, "r²SCAN": -10.8, "PBEsol": -12.9}, "principal_values_in_HSE06_MHz": [-26.6, -0.69, -0.52], "axis_of_b_in_HSE06": "0.99 -0.06 -0.10", "quadrupole_coupling_eQVzz/h_MHz": {"HSE06": 2.33, "DD-PBE0": 2.29, "r²SCAN": 2.17, "PBEsol": 2.12}, "η_in_HSE06": 0.64}, {"nucleus": "¹⁷⁷Hf", "count": 1, "place_Å": "-1.06 -2.72 -1.40", "from_the_nearest_atom_with_the_most_spin_Å": 2.32, "neighbours": "7 O at 2.01 to 2.32 Å", "spin_on_each_atom": {"HSE06": -0.007, "DD-PBE0": -0.007, "r²SCAN": -0.007, "PBEsol": -0.006}, "spin_in_its_sphere_in_HSE06": {"d": -0.006}, "isotropic_a_MHz": {"HSE06": -10.9, "DD-PBE0": -10.4, "r²SCAN": -10.7, "PBEsol": -8.94}, "axial_b_MHz": {"HSE06": -0.2, "DD-PBE0": -0.18, "r²SCAN": -0.18, "PBEsol": -0.16}, "principal_values_in_HSE06_MHz": [-11.3, -10.8, -10.6], "axis_of_b_in_HSE06": "0.69 0.63 0.36"}, {"nucleus": "⁹¹Zr", "count": 1, "place_Å": "1.32 -2.72 1.24", "from_the_nearest_atom_with_the_most_spin_Å": 2.48, "neighbours": "7 O at 2.04 to 2.48 Å", "spin_on_each_atom": {"HSE06": -0.007, "DD-PBE0": -0.006, "r²SCAN": -0.007, "PBEsol": -0.006}, "spin_in_its_sphere_in_HSE06": {"s": -0.001, "d": -0.005}, "isotropic_a_MHz": {"HSE06": 5.63, "DD-PBE0": 5.14, "r²SCAN": 5.68, "PBEsol": 5.04}, "axial_b_MHz": {"HSE06": -0.28, "DD-PBE0": -0.32, "r²SCAN": -0.34, "PBEsol": -0.43}, "principal_values_in_HSE06_MHz": [5.99, 5.84, 5.08], "axis_of_b_in_HSE06": "0.80 0.01 0.59", "quadrupole_coupling_eQVzz/h_MHz": {"HSE06": -38.7, "DD-PBE0": -38.2, "r²SCAN": -36.9, "PBEsol": -34.4}, "η_in_HSE06": 0.54}, {"nucleus": "⁹¹Zr", "count": 1, "place_Å": "-3.99 -2.72 1.20", "from_the_nearest_atom_with_the_most_spin_Å": 3.67, "neighbours": "7 O at 2.04 to 2.30 Å", "spin_on_each_atom": {"HSE06": -0.001, "DD-PBE0": -0.001, "r²SCAN": -0.001, "PBEsol": 0.0}, "spin_in_its_sphere_in_HSE06": {"d": -0.001}, "isotropic_a_MHz": {"HSE06": 2.71, "DD-PBE0": 2.83, "r²SCAN": 3.41, "PBEsol": 4.27}, "axial_b_MHz": {"HSE06": 0.15, "DD-PBE0": 0.16, "r²SCAN": 0.17, "PBEsol": 0.18}, "principal_values_in_HSE06_MHz": [3.01, 2.68, 2.44], "quadrupole_coupling_eQVzz/h_MHz": {"HSE06": -19.4, "DD-PBE0": -19.2, "r²SCAN": -18.7, "PBEsol": -18.5}, "η_in_HSE06": 0.92}], "agreement_between_methods": {"about": "Each is against HSE06. The overlap is 1 − Σ|s − s′|/Σ(|s| + |s′|) over all atoms, and is 1 where their spins are the same. The counts and the mean are over the shells above that have a principal value of 5 MHz or more in HSE06, and the mean is of the changes' sizes, in the principal value whose axis lies nearest to that of HSE06's largest. DD-PBE0 has nearly HSE06's share of exact exchange in this host, so their agreement is little test.", "DD-PBE0": {"overlap_of_the_atoms'_spins": 0.98, "shells_with_the_same_sign_of_a": "7 of 7", "same_strongest_shell": true, "mean_change_in_the_largest_principal_value_percent": 5}, "r²SCAN": {"overlap_of_the_atoms'_spins": 0.93, "shells_with_the_same_sign_of_a": "6 of 6", "same_strongest_shell": true, "mean_change_in_the_largest_principal_value_percent": 12}, "PBEsol": {"overlap_of_the_atoms'_spins": 0.81, "shells_with_the_same_sign_of_a": "7 of 7", "same_strongest_shell": true, "mean_change_in_the_largest_principal_value_percent": 19}}, "host_crystal": {"space_group": "Pc", "primitive_cell_Å": ["0.0000 5.0511 0.0000", "-0.0077 0.0000 5.0781", "5.2654 0.0000 -0.0080"], "supercell_matrix": [[-2, 1, -1], [1, -2, -1], [-1, -2, 1]], "nearest_image_Å": 12.5}, "run_times": ["a rough start in PBEsol or PBEsol+U, an HSE06 relaxation, and the couplings in HSE06 and then in the three other methods, in VASP (144 atoms): 7,178 s on 16 vCPUs (Intel Xeon)."]}